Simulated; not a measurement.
{"formula": "SnO2", "crystal": "SnO2", "space_group": "P4_2/mnm", "property": "how much a point defect lowers the lattice thermal conductivity", "of": {"defect": "H between the atoms", "charge": 1, "unpaired_electrons": 0, "masses_amu": {"H": 1.0}, "1e20_per_cm3_as_percent_of_the_atoms": 0.12}, "series": ["Defects between the atoms in SnO2, at a charge of +1, as scatterers of heat", "H between the atoms in SnO2, at each charge, as a scatterer of heat", "H between the atoms in different crystals, at a charge of +1, as a scatterer of heat"], "method": {"programs": "VASP 6.6.1 for the forces, phono3py 4.13 for three-phonon scattering and the Boltzmann equation, FourPhonon 1.3 for four-phonon scattering, and our own scripts for the sum over the three lowest branches, isotope scattering (by Tamura's formula), relaxations, force constants and T-matrix", "steps": ["The defect's spin and starting structure were taken from a separate search of ours in VASP, among several structures. By that search's energies in r²SCAN, set against HSE06's band edges, this is its stable charge for Fermi levels from 0 to 2.83 eV above the valence-band top, in a gap of 2.85 eV.", "It was relaxed in r²SCAN in supercells of 72 and 192 sites, and from r²SCAN's structure in HSE06 and in PBEsol in 72, each at that method's own lattice constants, in a uniform background charge. Its distances and stretching constants are given for the large supercell in r²SCAN, and for the small one in the other two.", "In each of those, force constants were calculated for the guest and its first neighbours, and for any far-moved or spin-bearing atoms and their neighbours, by moves of ±0.02 Å, with symmetry used for equivalent atoms. In r²SCAN's small supercell that was done for the nearest 16 atoms, out to about the second neighbours, and every method takes the outer ones' part from there. HSE06 and PBEsol take the change from the small supercell to the large one from r²SCAN. Further out, to about 9 Å, the change in the force constants comes from the defect's strain and the pure crystal's third-order constants.", "Each phonon's rate of scattering is the T-matrix's, which holds to all orders for one defect in an endless crystal (after Mingo and others, 2010). It's averaged over the defect's orientations, multiplied by the concentration, and added to the phonon's other rates. A rate that is given for a frequency is a weighted mean over the phonons within about 12% of it, each scaled to it as the fourth power (or within about 20% and as the square, for the pure crystal's). So near a sharp resonance it can be far from the rate at that very frequency. Mass and bonds interfere, so their separate parts don't add up to the whole. A resonance here is a frequency at which one scattering channel's phase shift rises through an odd multiple of π/2, where that channel scatters as strongly as it can. It may be sharp or very broad, and is counted only if the shift goes on by at least 0.1π before it falls back. The shifts are found with the crystal's spectrum smoothed over about 0.2% of its highest frequency, so a resonance that needs a sharper feature of that spectrum, such as a flat band's edge, isn't counted. In 200 tests on coarser grids of frequencies and wavevectors, 96% gave the same result within 3%. In the others the lowest resonance moved by up to 60%, or was found on only one grid.", "The pure crystal was relaxed in each method, at 0 K and with no thermal expansion. HSE06's was relaxed in r²SCAN with the hybrid's change in the forces and stress added, as found in a supercell of 72 atoms.", "Its harmonic force constants come from moving each atom by ±0.02 Å, in r²SCAN in a supercell of 192 atoms. HSE06's and PBEsol's are those, plus the method's own difference from r²SCAN in 72 atoms. Each supercell has one k-point, away from Γ, and a cutoff of 420 eV. The dipoles' long-range part has VASP's Born charges in PBEsol, and the electronic permittivity in r²SCAN from our DFT code. It's multiplied by 1.06 in HSE06 and 0.89 in PBEsol, as fitted to their distant force constants.", "Its third- and fourth-order constants were fitted to the forces in small, randomly shaken supercells, in r²SCAN and in PBEsol. HSE06 has no fit of its own. It takes r²SCAN's, with the third order multiplied by 1.00, the ratio of the two methods' cubic forces in one shaken supercell.", "The conductivity is the lattice's alone, with three-phonon, four-phonon and natural isotope scattering, and is a mean over directions unless one is named. Relaxation times were summed over a mesh of 7,225 wavevectors, except in the three lowest branches, which our own script summed over 6,000 distinct ones that crowd towards Γ. There the three- and four-phonon rates are interpolated, with the three-phonon ones near Γ calculated on meshes two and four times as fine. For longer waves than were calculated, both are taken to fall as the square of the frequency. What the full solution of the Boltzmann equation adds to the relaxation times' result was taken from a mesh of 1,053 wavevectors, and the tunnelling between branches was added."], "known_error": "This method missed our pass mark against measurements at 300 K. For 11 impurities that give few free carriers, r²SCAN's added thermal resistivity is typically off by a factor of 1.6, either way, where the mark was 1.5. The worst three are off by 2.5 to 3, and the conductivity itself typically by 22%. Of 21 pairs of their samples that differ clearly, 15 are in the right order. A twelfth impurity gave no result. No oxide or interstitial is in that check. It's much worse for dopants that give free carriers. For five in Si, 3C-SiC and GaN, the measured added resistivity is typically four times r²SCAN's, and can be far more, probably because the carriers' own scattering is left out. So these values aren't those of a crystal with that many free carriers. The change in the force constants is cut off beyond the nearest atoms, in every method alike. Against r²SCAN's own forces for a frozen sound wave, on ten dopants, that put the bonds' part of the scattering off by about 10% in the middle of the acoustic band, and by a typical factor of 1.5 (2.7 at worst) at the lowest frequencies tested, either way. Against published calculations of 12 defects, r²SCAN's added resistivity is within 40% for nine. For three shallow dopants it's about two to four times smaller than theirs, which we haven't explained."}, "results": {"r²SCAN": {"mean_conductivity_at_300_K_without_free_carriers_W_per_m_K": {"pure": 47.4, "1e17 per cm³": 47.4, "1e18 per cm³": 47.3, "1e19 per cm³": 46.8, "1e20 per cm³": 42.1, "1e21 per cm³": 26.0}, "defects_per_cm3_that_lower_it_by": {"a tenth": 8.7e+19, "half": "over 1e21"}, "with_1e20_defects_per_cm3": {"fall_at_300_K_percent": 11, "added_thermal_resistivity_at_300_K_m_K_per_kW": 2.7, "conductivity_at_300_K_with_part_of_the_scattering_W_per_m_K": {"the change of the bonds alone, as if the guest had no mass": 42.2}, "other_conductivities_W_per_m_K": {"across c, at 300 K": {"pure": 41.5, "with_defects": 37.1}, "along c, at 300 K": {"pure": 59.2, "with_defects": 52.1}, "at 200 K": {"pure": 80.8, "with_defects": 66.9}, "at 400 K": {"pure": 33.2, "with_defects": 30.5}, "at 600 K": {"pure": 20.8, "with_defects": 19.7}, "with boundaries that limit free paths to 20 nm, at 300 K": {"pure": 12.1, "with_defects": 11.2}, "with boundaries that limit free paths to 100 nm, at 300 K": {"pure": 23.9, "with_defects": 21.2}, "with boundaries that limit free paths to 1000 nm, at 300 K": {"pure": 37.8, "with_defects": 33.0}}, "below_which_half_of_the_heat_is_carried_by_relaxation_times_at_300_K": {"frequency_THz": {"pure": 3.1}, "free_path_nm": {"pure": 80}}, "mean_scattering_rates_of_phonons_at_300_K_per_ns": {"1.5 THz": {"by_the_defects": 0.27, "by_their_bonds_alone": 0.27, "in_the_pure_crystal": 15}, "2 THz": {"by_the_defects": 1.0, "by_their_bonds_alone": 1.0, "in_the_pure_crystal": 26}, "3 THz": {"by_the_defects": 13, "by_their_bonds_alone": 12, "in_the_pure_crystal": 52}, "4 THz": {"by_the_defects": 22, "by_their_bonds_alone": 22, "in_the_pure_crystal": 90}, "6 THz": {"by_the_defects": 30, "by_their_bonds_alone": 30, "in_the_pure_crystal": 170}, "8 THz": {"by_the_defects": 42, "by_their_bonds_alone": 42, "in_the_pure_crystal": 230}}}, "lowest_resonance": "none up to 8.5 THz, below which over 90% of the pure crystal's heat is carried", "the_guest's_neighbours": [{"to": "1 O", "distance_Å": 0.99, "stretching_constant_eV_per_Å2": 38.7}, {"to": "1 O", "distance_Å": 2.05, "stretching_constant_eV_per_Å2": -1.6}, {"to": "2 O", "distance_Å": 2.33, "stretching_constant_eV_per_Å2": -0.5}, {"to": "1 Sn", "distance_Å": 2.43, "stretching_constant_eV_per_Å2": 2.5}, {"to": "2 O", "distance_Å": 2.49, "stretching_constant_eV_per_Å2": -0.4}, {"to": "2 Sn", "distance_Å": 2.59, "stretching_constant_eV_per_Å2": 1.8}], "principal_stiffnesses_against_moving_that_atom_alone_eV_per_Å2": {"H": [2.5, 4.9, 39.3]}}, "HSE06": {"mean_conductivity_at_300_K_without_free_carriers_W_per_m_K": {"pure": 47.9, "1e17 per cm³": 47.9, "1e18 per cm³": 47.9, "1e19 per cm³": 47.3, "1e20 per cm³": 42.8, "1e21 per cm³": 26.7}, "defects_per_cm3_that_lower_it_by": {"a tenth": 9.3e+19, "half": "over 1e21"}, "with_1e20_defects_per_cm3": {"fall_at_300_K_percent": 11, "added_thermal_resistivity_at_300_K_m_K_per_kW": 2.5, "conductivity_at_300_K_with_part_of_the_scattering_W_per_m_K": {"the change of the bonds alone, as if the guest had no mass": 42.9}, "other_conductivities_W_per_m_K": {"across c, at 300 K": {"pure": 41.7, "with_defects": 37.5}, "along c, at 300 K": {"pure": 60.4, "with_defects": 53.4}, "at 200 K": {"pure": 82.1, "with_defects": 68.5}, "at 400 K": {"pure": 33.6, "with_defects": 31.1}, "at 600 K": {"pure": 21.0, "with_defects": 20.0}, "with boundaries that limit free paths to 20 nm, at 300 K": {"pure": 12.4, "with_defects": 11.4}, "with boundaries that limit free paths to 100 nm, at 300 K": {"pure": 24.1, "with_defects": 21.5}, "with boundaries that limit free paths to 1000 nm, at 300 K": {"pure": 38.1, "with_defects": 33.5}}, "below_which_half_of_the_heat_is_carried_by_relaxation_times_at_300_K": {"frequency_THz": {"pure": 3.1}, "free_path_nm": {"pure": 83}}, "mean_scattering_rates_of_phonons_at_300_K_per_ns": {"1.5 THz": {"by_the_defects": 0.25, "by_their_bonds_alone": 0.25, "in_the_pure_crystal": 14}, "2 THz": {"by_the_defects": 1.0, "by_their_bonds_alone": 1.0, "in_the_pure_crystal": 25}, "3 THz": {"by_the_defects": 11, "by_their_bonds_alone": 11, "in_the_pure_crystal": 51}, "4 THz": {"by_the_defects": 21, "by_their_bonds_alone": 21, "in_the_pure_crystal": 90}, "6 THz": {"by_the_defects": 29, "by_their_bonds_alone": 28, "in_the_pure_crystal": 170}, "8 THz": {"by_the_defects": 42, "by_their_bonds_alone": 41, "in_the_pure_crystal": 220}}}, "lowest_resonance": "none up to 8.8 THz, below which over 90% of the pure crystal's heat is carried", "the_guest's_neighbours": [{"to": "1 O", "distance_Å": 0.98, "stretching_constant_eV_per_Å2": 41.5}, {"to": "1 O", "distance_Å": 2.08, "stretching_constant_eV_per_Å2": -1.6}, {"to": "2 O", "distance_Å": 2.32, "stretching_constant_eV_per_Å2": -0.6}, {"to": "1 Sn", "distance_Å": 2.42, "stretching_constant_eV_per_Å2": 2.6}, {"to": "2 O", "distance_Å": 2.49, "stretching_constant_eV_per_Å2": -0.5}, {"to": "2 Sn", "distance_Å": 2.58, "stretching_constant_eV_per_Å2": 1.9}], "principal_stiffnesses_against_moving_that_atom_alone_eV_per_Å2": {"H": [2.5, 4.9, 42.1]}}, "PBEsol": {"mean_conductivity_at_300_K_without_free_carriers_W_per_m_K": {"pure": 38.6, "1e17 per cm³": 38.6, "1e18 per cm³": 38.6, "1e19 per cm³": 38.1, "1e20 per cm³": 34.1, "1e21 per cm³": 20.7}, "defects_per_cm3_that_lower_it_by": {"a tenth": 8.2e+19, "half": "over 1e21"}, "with_1e20_defects_per_cm3": {"fall_at_300_K_percent": 12, "added_thermal_resistivity_at_300_K_m_K_per_kW": 3.5, "conductivity_at_300_K_with_part_of_the_scattering_W_per_m_K": {"the change of the bonds alone, as if the guest had no mass": 34.1}, "other_conductivities_W_per_m_K": {"across c, at 300 K": {"pure": 33.7, "with_defects": 30.0}, "along c, at 300 K": {"pure": 48.3, "with_defects": 42.3}, "at 200 K": {"pure": 65.4, "with_defects": 53.5}, "at 400 K": {"pure": 27.1, "with_defects": 24.8}, "at 600 K": {"pure": 16.9, "with_defects": 16.0}, "with boundaries that limit free paths to 20 nm, at 300 K": {"pure": 10.9, "with_defects": 10.1}, "with boundaries that limit free paths to 100 nm, at 300 K": {"pure": 20.7, "with_defects": 18.2}, "with boundaries that limit free paths to 1000 nm, at 300 K": {"pure": 31.4, "with_defects": 27.3}}, "below_which_half_of_the_heat_is_carried_by_relaxation_times_at_300_K": {"frequency_THz": {"pure": 3.0}, "free_path_nm": {"pure": 68}}, "mean_scattering_rates_of_phonons_at_300_K_per_ns": {"1.5 THz": {"by_the_defects": 0.4, "by_their_bonds_alone": 0.4, "in_the_pure_crystal": 19}, "2 THz": {"by_the_defects": 1.7, "by_their_bonds_alone": 1.7, "in_the_pure_crystal": 33}, "3 THz": {"by_the_defects": 20, "by_their_bonds_alone": 20, "in_the_pure_crystal": 65}, "4 THz": {"by_the_defects": 25, "by_their_bonds_alone": 25, "in_the_pure_crystal": 110}, "6 THz": {"by_the_defects": 34, "by_their_bonds_alone": 34, "in_the_pure_crystal": 170}, "8 THz": {"by_the_defects": 38, "by_their_bonds_alone": 37, "in_the_pure_crystal": 310}}}, "lowest_resonance": "none up to 8.1 THz, below which over 90% of the pure crystal's heat is carried", "the_guest's_neighbours": [{"to": "1 O", "distance_Å": 1.01, "stretching_constant_eV_per_Å2": 32.5}, {"to": "1 O", "distance_Å": 1.95, "stretching_constant_eV_per_Å2": -2.1}, {"to": "2 O", "distance_Å": 2.34, "stretching_constant_eV_per_Å2": -0.5}, {"to": "1 Sn", "distance_Å": 2.44, "stretching_constant_eV_per_Å2": 2.4}, {"to": "2 O", "distance_Å": 2.5, "stretching_constant_eV_per_Å2": -0.4}, {"to": "3 Sn", "distance_Å": 2.63, "stretching_constant_eV_per_Å2": 1.7}], "principal_stiffnesses_against_moving_that_atom_alone_eV_per_Å2": {"H": [2.6, 4.8, 32.5]}}}, "agreement": "At 300 K, 1e20 of these defects per cm³ lower the mean conductivity by 11% in r²SCAN, 11% in HSE06 and 12% in PBEsol. So the methods roughly agree on the added resistivity, whose largest value is 1.39 times the smallest. None of them has a resonance in the range that was searched.", "structure": {"host": {"cell_in_Å": {"r²SCAN": {"a": 4.765, "c": 3.207}, "HSE06": {"a": 4.756, "c": 3.194}, "PBEsol": {"a": 4.772, "c": 3.216}}, "sites_in_r²SCAN": [["Sn", "2a", 0.0, 0.0, 0.0], ["O", "4f", 0.3058, 0.3058, 0.0]], "starting_structure": "a measured one from the Crystallography Open Database"}, "the_guest's_place_in_r²SCAN_as_fractions_of_the_cell": [0.467, 0.097, 0.0], "nearby_atoms_in_r²SCAN_in_Å_from_the_guest_with_x_along_a_and_y_in_the_plane_of_a_and_b": [["H", 0.0, 0.0, 0.0], ["O", -0.62, 0.77, 0.0], ["O", 1.0, -1.79, 0.0], ["O", 1.63, 0.48, 1.59], ["O", 1.63, 0.48, -1.59], ["Sn", -2.37, -0.54, 0.0], ["O", -1.33, -1.39, 1.58], ["O", -1.33, -1.39, -1.58], ["Sn", 0.22, 1.97, 1.67], ["Sn", 0.22, 1.97, -1.67], ["Sn", 2.61, -0.47, 0.0], ["O", 1.05, 2.83, 0.0], ["Sn", 0.15, -2.84, 1.61], ["Sn", 0.15, -2.84, -1.61], ["O", -0.74, 0.99, 3.2], ["O", -0.74, 0.99, -3.2], ["O", -3.13, 0.49, 1.59], ["O", -3.13, 0.49, -1.59]]}, "notes": {"on all the methods": ["These values are for this defect alone, spread at random, with no clusters or precipitates. The higher concentrations may be far more than the crystal can dissolve.", "A charged defect comes with free carriers or with other defects that balance its charge, and their own scattering is left out, as is any heat that carriers conduct. For a shallow dopant, the free carriers can scatter more than the dopant does.", "The charge's pull on the ions is included only within the supercell. In 16 tests in r²SCAN, carrying it on to 11 Å by Coulomb's law typically raised the added resistivity by about 10% (from −4 to +21%), so it's probably a little low here, unless other charges screen that pull. The rates at the lowest frequencies typically rose by half, and at most nearly threefold, while some others fell. In 56 more tests it moved the lowest resonance by over 10% in about a tenth, and at most by a factor of two.", "Spin–orbit coupling is left out.", "In r²SCAN, the added resistivity at 1e20 per cm³ changes by 1.8% without the finest mesh of wavevectors, by relaxation times, and by 0.61% if the second neighbours' own force constants come from the strain alone.", "The pure crystal's own force constants and scattering rates were calculated once beforehand, in 563 core-hours, which the runs below leave out.", "VASP prints its BRMIX warning once in a charged cell's first, rough run, since that starts from neutral atoms' density. That one is harmless."]}, "run_times": ["r²SCAN relaxation in VASP (73 atoms): 862 s on 16 vCPUs (AMD EPYC).", "r²SCAN force constants in VASP, 3 runs (73 atoms): 1,546 to 2,011 s each on 16 vCPUs (AMD EPYC).", "the change in the force constants, and the supercell's stability, 4 runs: 1 to 2 s each on 4 vCPUs (AMD EPYC).", "r²SCAN relaxation in VASP (193 atoms): 1,758 s on 32 vCPUs (AMD EPYC).", "r²SCAN force constants in VASP, 8 runs (193 atoms): 2,531 to 4,771 s each on 32 vCPUs (AMD EPYC, Intel Xeon).", "the T-matrix, and the Boltzmann equation in phono3py, 3 runs: 204 to 269 s each on 16 vCPUs (AMD EPYC, Intel Xeon).", "the scattering's phase shifts, for any resonances, 3 runs: 52 to 70 s each on 16 vCPUs (AMD EPYC).", "HSE06 relaxation in VASP (73 atoms): 1,091 s on 32 vCPUs (AMD EPYC).", "HSE06 force constants in VASP, 8 runs (73 atoms): 1,294 to 2,302 s each on 32 vCPUs (AMD EPYC, Intel Xeon).", "PBEsol relaxation in VASP (73 atoms): 171 s on 16 vCPUs (Intel Xeon).", "PBEsol force constants in VASP (73 atoms): 1,603 s on 16 vCPUs (AMD EPYC)."]}